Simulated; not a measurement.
{"title": "The residual resistivity of NbSi2 (C40) with a long-range order of 0.90", "composition, at.%": {"Nb": 33.3, "Si": 66.7}, "the perfect crystal": "NbSi2 (C40), P6_222 (180)", "series": ["The residual resistivity of NbSi2 (C40) as it loses its order", "The residual resistivity of silicides with a long-range order of about 0.9"], "method": "The Kubo–Greenwood formula, summed by our own script on the levels and velocities of plane-wave PAW DFT in VASP 6.6.1, in r²SCAN, PBEsol and LDA, all on structures that PBEsol relaxed at 400 eV on 2×2×2 k-points. Each method has one self-consistent run on each cell, on 8 other inequivalent k-points, at 400 eV, with a Gaussian smearing of 0.1 eV and the PBE PAW datasets Si and Nb_pv. The runs have no spin, and no moments were tried. A periodic cell conducts perfectly by itself, so each one's conductivity, as a mean over directions, was summed with an added scattering rate η of 0.1 to 0.5 eV (a Lorentzian's half width), and fitted to 1/(ρ + aη) + cη. The result is the cells' mean ρ, and the extrapolation is our own. The atoms are at rest, so it leaves out phonons, as well as grain boundaries, surfaces, spin–orbit coupling and localisation beyond the cell.", "structures found by": "Three supercells of different shapes each had 63 Nb and 126 Si sites. In each, 4 random atoms of each element swapped places. The long-range order is 1 less the shares of each element's sites that hold the other, so that 0 is random. Each cell was shaken and relaxed on the learned potential PET-MAD, and PBEsol then relaxed its atoms and its cell. The disorder is frozen in, and wasn't annealed. We didn't calculate whether the crystal would hold so much, or would hold it in this form, so a real film may instead have other defects, clusters or a second phase.", "our tests": "We compared about 680 of our results with about 3 defects for each 100 sites, in PBEsol, with the dilute limit by another method and program, which they needn't match exactly. In hosts with ample carriers, about 530 defects with no spin gave a median of 0.99 times that limit, with four fifths between 0.78 and 1.22 times, and all between 0.3 and 2.5. Another 70 weak scatterers, whose limit is under 5 µΩ·cm, gave 0.8 to 2.3 times, and 34 that were run with spin 0.2 to 1.9. In semimetals and other hosts with few carriers, 46 gave 0.1 to 3.3 times. That leaves out the cases that we call unresolved and ten whose guests lay in another place, and no larger amount was compared. The functionals share these errors, so their spread is no bound on them.", "lab check": "This method narrowly passed its lab check on crystals. r²SCAN (or PBEsol, for three with moments) was off by a factor of 1.32 on average, where our limit for passing is 1.35, against the measured residual resistivities of 21 crystals with 2 to 26% of vacancies or solutes. It gave 0.6 to 1.3 times the measured value, but 3.5 times for one nitride whose perfect crystal is unstable. It put in the right order all ten pairs that differ only in amount, and whose measured values differ by over 20%. None had interstitials or exchanged atoms, and none was of NiAl, TiN, Ru, Mo, Rh or Ir.", "results": {"r²SCAN": {"the residual resistivity, in µΩ·cm": 153, "the same from each cell alone, µΩ·cm": [145, 160, 155], "the same from η of 0.2 to 0.6 eV, µΩ·cm": 161, "the same for the perfect crystal, which should give zero, µΩ·cm": 6.4, "states at the Fermi level, per eV and atom": 0.35, "the perfect crystal's states there": 0.37, "energy over the perfect crystal, eV per atom": 0.136}, "PBEsol": {"the residual resistivity, in µΩ·cm": 151, "the same from each cell alone, µΩ·cm": [143, 160, 152], "the same from η of 0.2 to 0.6 eV, µΩ·cm": 159, "the same for the perfect crystal, which should give zero, µΩ·cm": 7.4, "states at the Fermi level, per eV and atom": 0.38, "the perfect crystal's states there": 0.4, "energy over the perfect crystal, eV per atom": 0.129}, "LDA": {"the residual resistivity, in µΩ·cm": 152, "the same from each cell alone, µΩ·cm": [144, 160, 153], "the same from η of 0.2 to 0.6 eV, µΩ·cm": 160, "the same for the perfect crystal, which should give zero, µΩ·cm": 7.4, "states at the Fermi level, per eV and atom": 0.38, "the perfect crystal's states there": 0.4, "energy over the perfect crystal, eV per atom": 0.13}}, "the methods' range, as % of their mean": 1, "each element's rough share of the states at the Fermi level within the atoms' spheres, in r²SCAN, %": {"Nb": 83, "Si": 17}, "the relaxed cells, in PBEsol": {"density, g/cm³": 5.65, "the perfect crystal's density, g/cm³": 5.71, "swelling over the perfect crystal with as many sites, % by volume (unsure by 0.5 points or more)": 1.2, "the largest principal strain of any cell against the perfect crystal, at equal volumes, % (unsure by up to 2 points)": 0.8, "rms move of the atoms from their sites, Å": 0.12, "shortest and typical distance from an atom of the first element to the nearest of the second, Å": {"Nb–Nb": [2.61, 3.2], "Nb–Si": [2.48, 2.6], "Si–Si": [2.39, 2.56]}}, "the first cell": {"vectors, Å": [[-11.986, 4.124, -0.01], [2.393, 4.145, -13.274], [-7.207, -12.403, -6.633]], "atoms, Å": [["Si", -9.58, -1.31, -16.62], ["Si", -13.26, -0.66, -14.38], ["Si", -13.14, -4.81, -5.51], ["Si", -12.0, -2.84, -16.63], ["Si", -8.39, -3.47, -14.38], ["Si", -13.23, -7.64, -5.55], ["Si", -7.19, -5.46, -9.9], ["Si", -10.82, -4.79, -7.7], ["Si", -8.38, -4.77, -12.15], ["Si", -9.56, -6.95, -9.94], ["Si", -5.97, -7.59, -7.73], ["Si", -8.36, -7.56, -12.15], ["Si", -4.81, -1.35, -16.59], ["Si", -8.47, -0.66, -14.39], ["Si", -8.33, -4.81, -5.49], ["Si", -7.2, -2.83, -16.58], ["Si", -3.55, -3.47, -14.42], ["Si", -8.44, -7.61, -5.51], ["Si", -11.34, -1.69, -7.77], ["Si", -9.67, -1.46, -9.94], ["Si", -13.47, -0.51, -7.73], ["Si", -10.75, -0.64, -12.2], ["Si", -12.04, -2.8, -9.84], ["Si", -8.35, -3.48, -7.65], ["Si", -9.65, -1.37, -3.33], ["Si", -10.83, 3.48, -14.39], ["Si", -10.7, -0.69, -5.53], ["Si", -11.99, -2.84, -3.34], ["Si", -5.94, 0.55, -14.35], ["Si", -10.75, -3.4, -5.55], ["Si", -14.4, -1.36, -9.88], ["Si", -6.1, -4.78, -7.67], ["Si", -4.77, -6.9, -9.94], ["Si", -13.26, -3.54, -7.68], ["Si", -15.64, -3.48, -12.19], ["Si", -14.37, -1.34, -3.34], ["Si", -3.65, -0.72, -14.4], ["Si", -3.55, -4.78, -5.5], ["Si", -2.39, -2.82, -16.59], ["Si", -10.75, 0.67, -14.4], ["Si", -15.63, -3.5, -5.52], ["Si", -4.85, -1.32, -9.92], ["Si", -8.48, -0.72, -7.68], ["Si", -6.03, -0.7, -12.14], ["Si", -7.22, -2.83, -9.89], ["Si", -3.64, -3.41, -7.68], ["Si", -6.04, -3.5, -12.13], ["Si", -4.8, -1.32, -3.26], ["Si", -6.03, 3.04, -14.57], ["Si", -5.99, -0.63, -5.45], ["Si", -7.18, -2.85, -3.28], ["Si", -1.12, 0.69, -14.39], ["Si", -6.05, -3.46, -5.49], ["Si", -7.22, 2.77, -9.96], ["Si", -10.88, 3.5, -7.74], ["Si", -8.33, 3.55, -12.11], ["Si", -9.64, 1.32, -9.97], ["Si", -6.07, 0.73, -7.68], ["Si", -8.48, 0.66, -12.16], ["Si", -8.21, 2.39, -1.61], ["Si", -7.02, 2.67, -3.68], ["Si", -10.92, 3.55, -1.16], ["Si", -8.4, 3.45, -5.63], ["Si", -9.62, 1.3, -3.38], ["Si", -5.86, 0.56, -1.04], ["Si", -8.4, 0.66, -5.52], ["Si", -12.03, 2.85, -9.95], ["Si", -3.68, -0.62, -7.74], ["Si", -1.2, -0.77, -12.14], ["Si", -2.45, -2.82, -9.96], ["Si", -10.79, 0.77, -7.78], ["Si", -13.23, 0.66, -12.18], ["Si", -11.99, 2.81, -3.35], ["Si", -3.53, -0.76, -1.05], ["Si", -1.14, -0.63, -5.53], ["Si", -2.4, -2.8, -3.33], ["Si", -8.33, 4.81, -14.42], ["Si", -13.25, 0.71, -5.51], ["Si", -2.36, 2.82, -9.93], ["Si", -6.1, 3.46, -7.77], ["Si", -3.73, 3.51, -12.2], ["Si", -4.86, 1.3, -9.9], ["Si", -1.17, 0.69, -7.75], ["Si", -3.87, 0.54, -12.14], ["Si", -5.37, 2.34, -5.62], ["Si", -9.56, -9.6, -9.91], ["Si", -13.16, -8.91, -7.74], ["Si", -10.51, -8.81, -12.16], ["Si", -4.81, 1.31, -3.29], ["Si", -1.14, 0.67, -1.12], ["Si", -3.53, 0.64, -5.54], ["Si", -12.01, -5.48, -16.57], ["Si", -15.61, -4.84, -14.39], ["Si", -13.21, -4.97, -18.82], ["Si", -10.72, -7.58, -14.41], ["Si", -11.95, -5.46, -9.98], ["Si", -15.67, -4.79, -7.73], ["Si", -13.15, -4.79, -12.15], ["Si", -14.37, -6.98, -9.95], ["Si", -10.74, -7.61, -7.75], ["Si", -13.2, -7.54, -12.13], ["Si", -1.73, 1.74, -12.14], ["Si", -9.55, 6.93, -9.95], ["Si", -8.42, -8.91, -14.34], ["Si", 1.23, 3.53, -12.17], ["Si", -0.05, 1.45, -9.96], ["Si", -8.34, 4.81, -7.8], ["Si", -10.87, 4.84, -12.22], ["Si", -16.77, -5.47, -9.96], ["Si", -8.42, -8.91, -7.73], ["Si", -5.92, -8.93, -12.16], ["Si", -7.18, -11.08, -9.94], ["Si", -15.55, -7.54, -7.8], ["Si", -10.81, 4.78, -5.53], ["Si", -14.38, -1.32, -16.64], ["Si", -5.99, -4.8, -14.37], ["Si", -5.95, -8.93, -5.54], ["Si", -4.81, -6.94, -16.63], ["Si", -13.12, -3.48, -14.37], ["Si", -15.66, -3.47, -18.83], ["Si", -7.19, -5.45, -16.58], ["Si", -10.83, -4.79, -14.39], ["Si", -8.34, -4.79, -18.79], ["Si", -9.57, -6.93, -16.58], ["Si", -5.92, -7.61, -14.38], ["Si", -1.19, 4.75, -12.13], ["Nb", -15.59, -6.28, -5.57], ["Nb", -10.82, -2.03, -14.48], ["Nb", -9.6, -4.13, -16.61], ["Nb", -10.76, -6.21, -12.19], ["Nb", -8.4, -6.21, -7.7], ["Nb", -7.17, -8.28, -9.94], ["Nb", -10.77, -6.2, -5.52], ["Nb", -6.01, -2.09, -14.38], ["Nb", -4.8, -4.14, -16.61], ["Nb", -13.21, -2.06, -12.12], ["Nb", -9.55, -4.19, -9.85], ["Nb", -10.77, -3.35, -12.08], ["Nb", -13.13, -2.03, -5.59], ["Nb", -8.43, 2.05, -14.37], ["Nb", -7.19, -0.02, -16.57], ["Nb", -6.04, -6.22, -12.15], ["Nb", -3.64, -6.18, -7.69], ["Nb", -14.39, -4.17, -9.93], ["Nb", -3.66, -4.86, -12.13], ["Nb", -5.97, -6.21, -5.5], ["Nb", -13.18, 2.08, -14.4], ["Nb", -11.99, -0.01, -16.61], ["Nb", -8.35, -2.06, -12.16], ["Nb", -6.02, -2.03, -7.68], ["Nb", -4.85, -4.1, -9.82], ["Nb", -8.38, -2.08, -5.45], ["Nb", -3.52, 1.99, -14.32], ["Nb", -4.79, -4.15, -3.3], ["Nb", -10.81, 2.1, -12.16], ["Nb", -8.45, 2.02, -7.78], ["Nb", -7.27, -0.02, -9.92], ["Nb", -10.81, 2.05, -5.55], ["Nb", -7.22, 0.03, -3.23], ["Nb", -3.64, -2.07, -12.18], ["Nb", -1.25, -2.02, -7.74], ["Nb", -12.04, -0.01, -9.91], ["Nb", -3.63, -2.02, -5.5], ["Nb", -13.16, 2.07, -1.18], ["Nb", -11.99, 0.0, -3.31], ["Nb", -6.03, 2.02, -12.16], ["Nb", -3.62, 2.1, -7.71], ["Nb", -2.45, 0.04, -9.97], ["Nb", -10.79, -10.37, -7.71], ["Nb", -2.4, 0.02, -3.32], ["Nb", -8.52, 6.27, -12.28], ["Nb", -13.17, -6.24, -14.31], ["Nb", -4.74, 4.08, -9.95], ["Nb", -7.12, 5.49, -10.16], ["Nb", -6.05, 4.92, -12.96], ["Nb", -15.56, -6.23, -12.16], ["Nb", -13.17, -6.19, -7.74], ["Nb", -11.95, -8.32, -9.99], ["Nb", 1.19, 2.08, -7.72], ["Nb", -9.67, 4.17, -9.95], ["Nb", -1.15, 2.08, -5.51], ["Nb", -6.0, -10.31, -7.75], ["Nb", -9.55, 4.06, -3.33], ["Nb", -6.01, -6.18, -18.82], ["Nb", -15.57, -2.11, -14.48], ["Nb", -14.4, -4.11, -16.6], ["Nb", -10.71, -6.2, -18.78], ["Nb", -8.38, -6.19, -14.38], ["Nb", -7.18, -8.26, -16.54]]}, "run_times": ["relaxations with the learned potential PET-MAD, and not DFT, 4 runs (189 atoms): 27 to 51 s each on 4 vCPUs (AMD EPYC, Intel Xeon).", "PBEsol relaxation, in VASP, 4 runs (189 atoms): 319 to 4,546 s each on 32 vCPUs (AMD EPYC, Intel Xeon).", "r²SCAN single point with optical matrix elements, in VASP, 6 runs (189 atoms): 1,211 to 2,853 s each on 32 vCPUs (AMD EPYC, Intel Xeon).", "PBEsol single point with optical matrix elements, in VASP, 6 runs (189 atoms): 1,064 to 2,042 s each on 32 vCPUs (AMD EPYC).", "LDA single point with optical matrix elements, in VASP, 6 runs (189 atoms): 868 to 1,621 s each on 32 vCPUs (AMD EPYC, Intel Xeon)."]}